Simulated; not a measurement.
{"formula": "Y6Ag2Ge", "space_group": "P-62m", "property": "orbital make-up of the electronic states", "method": {"name": "r²SCAN, with Löwdin's projections of the states", "program": "our DFT code", "known_error": "In our tests on 61 crystals, our DFT code and VASP agreed within 0.05 eV on a centre and 1 point on a share nine times in ten, but another choice of orbitals often changes a share by 10 to 60% of itself, and typically moves a centre by 0.1 eV, or by 0.3 for an early metal's d and 0.7 for a metal's p."}, "notes": ["Our DFT code projects the states on free atoms' orbitals, made orthogonal by Löwdin's method, and our own script averages over energy, so counts and shares are approximate.", "A shell's centre is the mean energy of the middle 80% of its filled states, over all its element's atoms, and its marks are the means around their 10% and 90% points. Its count includes its share of the bonds, so a formally empty shell has one too.", "Energies are from the Fermi level, and states are counted down to −12 eV, or −17 for Y 4d, Ge 4s and Ge 4p. A shell may have gaps between its marks, so its centre is a mean and needn't be a level. Weight in a distant band can pull a mark far out, and the centre too.", "Densities of states are of both spins, and are converged to about 5%, except beside narrow peaks and in dips. Those at the Fermi level are averaged over about 0.1 eV, so beside a steep edge they take in its tail.", "The rest of the states lies in shells that aren't named, such as most elements' outer s, or in no orbital, as between the atoms. Most metals' empty p shells aren't projected on, so their neighbours' counts and shares take in part of that weight.", "The d shell of Y is wide enough to take in part of the neighbours' states, so its weight in the filled states and at the Fermi level can be too high.", "The remaining notes are on the crystal's structure and ground state.", "r²SCAN can give a metal moments that are too large, or that the real one lacks, and can choose the wrong order."], "structure": {"cell": {"a": 8.255, "c": 4.126}, "sites": [["Y", "3f", 0.2535, 0, 0], ["Y", "3g", 0.5981, 0, 0.5], ["Ag", "2c", "1/3", "2/3", 0], ["Ge", "1b", 0, 0, 0.5]], "relaxed_in": "r²SCAN", "starting_structure": "a calculated one from the Open Quantum Materials Database"}, "values": {"filled_shells": {"Y 4d": {"electrons_per_atom": 2.0, "centre_eV": -1.38, "lower_mark_eV": -4.2, "upper_mark_eV": -0.2}, "Ag 4d": {"electrons_per_atom": 9.7, "centre_eV": -5.0, "lower_mark_eV": -5.1, "upper_mark_eV": -4.8}, "Ge 4s": {"electrons_per_atom": 1.3, "centre_eV": -8.54, "lower_mark_eV": -8.8, "upper_mark_eV": -7.2}, "Ge 4p": {"electrons_per_atom": 3.3, "centre_eV": -2.28, "lower_mark_eV": -3.5, "upper_mark_eV": -0.9}}, "states_at_the_fermi_level_per_eV_per_atom": 0.67, "mean_states_per_eV_per_atom_in_ranges_from_the_fermi_level": {"−1.5 to 0 eV": 0.81, "−0.3 to 0 eV": 1.04, "0 to 0.3 eV": 0.78, "0 to 1.5 eV": 0.99}, "shares_at_the_fermi_level_percent": {"Y 4d": 80, "Ge 4p": 2, "Ag 4d": 2, "the rest": 16}, "states_at_the_fermi_level_per_eV_per_atom_of_its_element": {"Y 4d": 0.8, "Ag 4d": 0.052, "Ge 4s": 0.01, "Ge 4p": 0.13}}, "ground_state": {"method": "r²SCAN", "program": "our DFT code", "energy_above_hull_meV_per_atom": 69, "magnetic_order": "ferromagnetic"}, "notes_on_the_results": {"notes": ["Within 1.5 eV of the Fermi level the density of states, per eV and atom and averaged over about 0.1 eV, is highest (1.42) at +0.65 eV. It stays above half of that from +0.08 to +1.43 eV. Within 1.5 eV of the Fermi level it is lowest (0.50) at the lower end of that range."]}, "run_times": {"this_property": ["Our DFT code, r²SCAN single point with density of states (9 atoms, 225 k-points, 1,296-point k-mesh for the density of states, spin-polarised): 2.7 min on 16 vCPUs (AMD EPYC)."]}}